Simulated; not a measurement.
{"formula": "BaNd2CuO5", "space_group": "P4/mbm", "property": "the electronic and static permittivities, Born charges and optical vibrations at Γ", "method": {"name": "the dielectric response, starting from the crystal as relaxed in LDA", "program": "our DFT code", "run_in": "LDA", "as_run": ["Our DFT code calculated the response to a field and the vibrations at Γ by perturbation theory in LDA, for the relaxed crystal, in its magnetic order."], "by_quantity": ["birefringence: LDA, of the electrons alone, at long wavelengths; in size", "refractive index: LDA, of the electrons alone, at long wavelengths"], "in_general": "Perturbation theory gives the electronic permittivity and, except in most magnets, the Born charges. Where it can't take the ground state's functional, another stands in. Harmonic vibrations give the ions' part. Against measurements, r²SCAN's electronic permittivity was typically 5% off (HSE06's 2%), at worst 31% high or 66% low, and the top frequency 3%. Across 120 crystals, r²SCAN's static permittivity was typically 4% off below 20, and 21% above. Our DFT code gives the electrons' response and force constants. A repeat uses VASP. Our own scripts take slopes where runs give only forces or Berry phases, impose symmetry and sum rules, find the modes, and apply Gonze and Lee's formulas.", "caveats": ["In our tests r²SCAN's ε∞ was 7% above measurement in GaAs, but 29% in Cu₂O, whose band edge has d states.", "Our PAW files hold the 4f electrons of Nd in the core, as those of a trivalent ion, so its 4f moments and levels are left out unless a method treats that shell by name."]}, "notes": ["Our DFT code calculated the response to a field and the vibrations at Γ by perturbation theory in LDA, for the relaxed crystal, in its magnetic order."], "caution": "Some of these results are doubtful; see the notes after them.", "values": {"electronic_permittivity": 5.85, "static_permittivity": 20.8, "refractive_index": 2.418, "birefringence": 0.152, "lowest_optical_vibration_at_Γ_in_cm⁻¹": 89, "highest_vibration_at_Γ_without_the_longitudinal_shift_in_cm⁻¹": 659, "highest_vibration_at_Γ_with_the_longitudinal_shift_in_cm⁻¹": 659}, "structure": {"cell": {"a": 6.607, "c": 5.723}, "sites": [["Ba", "2a", 0, 0, 0], ["Nd", "4h", 0.1714, 0.6714, 0.5], ["Cu", "2d", 0, 0.5, 0], ["O", "2b", 0, 0, 0.5], ["O", "8k", 0.3607, 0.8607, 0.2408]], "relaxed_in": "LDA", "starting_structure": "a measured one from the Crystallography Open Database"}, "notes_on_the_results": {"notes": ["Electronic permittivity ε∞, with the ions held: 5.60 in the plane of a and b and 6.34 along c, with a mean of 5.85. Well below the gap and above the vibrations, the mean gives a refractive index of 2.418, and the birefringence is 0.152, with the higher index for a field along c. In LDA, whose gaps are usually too narrow, the least direct gap is only 0.74 eV, so the index and the figures that follow from it may be too large. In our tests r²SCAN's ε∞ was 7% above measurement in GaAs, but 29% in Cu₂O, whose band edge has d states.", "Born charges in e, as means over directions: Ba +2.83, Nd +4.10 (principal values +3.78, +3.80 and +4.72), Cu +1.30 (principal values +0.11, +1.53 and +2.26), O1 −2.69 (principal values −2.98, −2.98 and −2.12), O2 −2.41 (principal values −3.03, −2.10 and −2.09).", "Static permittivity, with the ions free and the cell held: 20.5 in the plane of a and b and 21.4 along c, with a mean of 20.8. Of the 15.0 that the ions add to the mean, 3.21 comes from the vibration at 253 cm⁻¹ (kinetic energy 76% O and 21% Cu), 2.56 from that at 108 cm⁻¹ (72% Ba and 12% O) and 2.16 from that at 150 cm⁻¹ (72% Cu and 13% O). The lowest vibration that adds 0.1 or more is at 96 cm⁻¹ (72% Ba and 24% Nd), and adds 0.94. The polar vibrations' mean frequency, weighted by what each adds and taken over inverse squares, is 164 cm⁻¹.", "Optical vibrations at Γ, without the longitudinal shift, run from 89 to 659 cm⁻¹, and number 51. The lowest one's kinetic energy is 93% Ba, and the highest one's 99% O. With the field that a long polar wave brings, the polar vibrations reach 642 cm⁻¹ at most, so the highest frequency is still the 659 of one that isn't polar."], "on_the_method": {"caveats": ["In LDA, whose gaps are usually too narrow, the least direct gap is only 0.74 eV, so the index and the figures that follow from it may be too large."]}}, "run_times": {"this_calculation": ["Our DFT code, LDA DFPT Γ-point phonons, permittivity and Born charges with their ground state (36 atoms, 72 k-points, 96-point k-mesh for the field's response in a reduced basis, spin-polarised): 57 min on 32 vCPUs (Intel Xeon)."]}}